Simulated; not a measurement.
{"formula": "EuSnF7", "space_group": "P2_1", "property": "Mössbauer parameters", "of": {"nucleus": "119Sn"}, "method": {"name": "r²SCAN", "program": "dft", "known_error": "In our tests its isomer shifts missed 27 measured ones by 0.12 mm/s on average, and its splittings were typically a quarter off, and too large for tin(II)."}, "notes": ["The parameters are for atoms at rest. Velocities are for the γ ray of 23.87 keV. The splitting has the sign of eQVzz, for the excited level's tabulated quadrupole moment Q of −132 mb (Stone, IAEA, INDC(NDS)-0833, 2021).", "The hyperfine field rests on the calculated magnetic order, leaves out its orbital and dipolar parts, and isn't given as a value. At Sb in Pd₂MnSb it was 15% too large (Phys. Rev. C 13, OSTI 7362589).", "The isomer shift is against CaSnO₃ or SnO₂, from the density at the nucleus by a straight line that is fitted to the measured shifts of 27 sites. How well it ranks similar crystals hasn't been tested.", "Spin–orbit coupling is left out, which can move the gradients at and beside Eu and Sn. In our tests it moved some heavy elements' by next to nothing, and Bi's in Bi₂Se₃ by over half.", "The gradients are those of the magnetic state, whose order, uneven filling of the orbitals or slight distortion can give a site a gradient or an asymmetry that the structure's symmetry forbids.", "Where the asymmetry is near 1, the signs and Vzz's axis say little.", "The remaining notes are on the crystal's structure and ground state.", "A real form can lie above another if it is made at high pressure or temperature. DFT can also misrank two forms, as r²SCAN puts rutile above anatase, and hcp Co above bcc.", "r²SCAN puts Eu's filled 4f levels too high, which narrows the gap of a compound of divalent Eu or closes it, and its volume can be 5% too small. It also binds trivalent Eu too weakly, by about 0.6 eV for each Eu atom beyond its usual error, in our test against measurement.", "Beside the open 4f shell of trivalent Ce, Eu or Yb, the gap in r²SCAN usually opens at the 4f levels, and was 4 to 8 times too narrow in our tests on five oxides.", "With spin–orbit coupling a gap in r²SCAN is usually too narrow, so it needn't be nearer the real one than the gap without.", "r²SCAN can choose the wrong magnetic order, or give one to a crystal that really has none."], "caution": "The crystal's structure or ground state is in some doubt; see the notes after the results.", "structure": {"cell": {"a": 6.092, "b": 5.708, "c": 8.239, "beta": 102.32}, "sites": [["Eu", "2a", 0.1575, 0, 0.1887], ["Sn", "2a", 0.3109, -0.0099, 0.7253], ["F", "2a", 0.0567, 0.2078, 0.7111], ["F", "2a", 0.0475, 0.3139, 0.0267], ["F", "2a", 0.1114, 0.7131, 0.7074], ["F", "2a", 0.2634, -0.0009, 0.4822], ["F", "2a", 0.3655, -0.0135, 0.9693], ["F", "2a", 0.4641, 0.7436, 0.2609], ["F", "2a", 0.4403, 0.2684, 0.2692]], "relaxed_in": "r²SCAN", "starting_structure": "a measured one from the Crystallography Open Database"}, "values": {"sites": {"Sn": {"isomer_shift_mm_per_s": -0.38, "quadrupole_splitting_mm_per_s": 0.19, "Vzz_1e21_V_per_m2": -2.04, "asymmetry": 0.86, "Vzz_axis": "towards a neighbouring F", "contact_hyperfine_field_T": null}}}, "ground_state": {"method": "r²SCAN", "program": "dft", "energy_above_hull_meV_per_atom": 8, "magnetic_order": "ferromagnetic", "kind_of_order_is_decided_in_this_method": false}, "notes_on_the_results": {"notes": ["At Sn the calculation gives a contact hyperfine field of +0.9 T, counted as positive along the crystal's net spin moment.", "By Löwdin's projections, Sn's valence shell holds 0.70 s and 1.17 p electrons, of which the p orbital along the axis of Vzz holds 0.39 electrons, and the two across it 0.39 each on average. These counts move charge from anions to cations, so they compare only between sites with like neighbours, and to about 0.03 electron. In our tests an imbalance of under 0.2 electron followed the gradient poorly. In a few test crystals an s electron was worth about +3.6 mm/s of shift, and a p electron −0.4.", "The remaining notes are on the crystal's structure and ground state.", "The crystal lies 8 meV per atom above another structure of this formula, one from the Materials Project in space group P2_1/c.", "Its Eu has a moment of about 6 μB, which marks it as trivalent, or nearly so. The real trivalent ion has no moment in its ground state, since its orbital moment, which is left out here, cancels its spin. r²SCAN also puts its one empty majority-spin 4f level at or just above the Fermi level, which closes any real gap or makes it far too narrow.", "The magnetic order is undecided, since the lowest states are too close to rank with confidence."]}, "run_times": {"this_property": ["r²SCAN single point with electric field gradients (18 atoms, 144 k-points, spin-polarised): 3.7 min on 16 vCPUs (AMD EPYC).", "r²SCAN single point (18 atoms, 144 k-points, spin-polarised): 6.0 min on 16 vCPUs (AMD EPYC).", "Together these used 2.6 vCPU-hours."]}}